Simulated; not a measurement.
{"formula": "Pt2AlCrO8", "space_group": "Immm", "property": "lattice thermal conductivity", "of": {"temperature_K": 300}, "method": {"name": "the phonons' Boltzmann equation with three-phonon, four-phonon and isotope scattering but none by electrons or spins, and wave-like tunnelling between branches, on forces from r²SCAN", "program": "The DFT code, phono3py 4.13 and FourPhonon 1.3, with our own scripts for the force constants", "known_error": "In our test on six metals, against the lattice's part in published calculations that have the electrons' scattering, three came within 15% and three were about 2 to 4 times too high, and four carbides and nitrides that we checked for their high values were 4 to 9 times too high."}, "notes": ["The conductivity is a mean over directions, for the perfect lattice as it is at 0 K, whether or not that survives to this temperature.", "The force constants were fitted to the forces in 118 randomly displaced supercells, without the long-range forces of Born charges, which need a gap.", "The forces are those of the ferromagnetic state that was calculated, at 0 K. Heat that the spins carry is left out, and so is their scattering of phonons. That scattering would lower the lattice's part, above all where the spins are disordered.", "In r²SCAN the crystal has no gap, or one of under 0.1 eV. Heat that electrons carry, which is most of a good metal's, is left out, and so is their scattering of phonons. In our test, InAs, InSb and black phosphorus, whose calculated gaps are under 0.1 eV, came within 13% of their measured conductivities. Cu, TiC and θ-TaN came within 15% of the lattice's part in published calculations that have that scattering, but W was 4 times as high. Al was about 2 to 3.5 times as high as published even without it. TiN, HfN, TaC and NbC, which were checked for their high values, were 4 to 9 times as high as published lattice parts.", "The strongest bonds set the cubic forces' share, which says little of a loosely held atom.", "The carriers' medians are weighted by the heat that each mode carries, and that of the free path needn't be the product of the other two. These medians follow whichever modes still carry the heat, so more scattering can raise them.", "The carriers' speed along a direction is only its part that way, and the figures that name no direction are of the mean.", "Branches are counted from the lowest at each wavevector.", "The phonons' mesh has 686 wavevectors, and a listed mode's share of the heat is that of all its equivalent wavevectors together. The modes nearest Γ also stand for the longer waves that the mesh misses, so their shares, and those of the lowest frequencies, depend on the mesh.", "The grains' walls are taken to scatter every phonon. The values by axis within one grain include tunnelling.", "The crystal is taken as perfectly ordered, and any mixing of its elements on one kind of site, as in a solid solution, would usually lower the conductivity, and greatly if their masses differ widely.", "An element's sites are numbered in the order in which the structure lists them.", "The heat capacity and the diffusivity too are the vibrations' alone.", "The supercells' electrons are smeared by 0.2 eV, which weakens any anomaly that comes from the Fermi surface.", "Wavevectors q are in the reciprocal axes of the conventional cell.", "The values leave out spin–orbit coupling.", "The remaining notes are on the crystal's structure and ground state.", "Without a U, r²SCAN can turn an insulating oxide or halide with moments into a metal.", "r²SCAN can give a metal moments that are too large, or that the real one lacks, and can choose the wrong order."], "caution": "Some of these results are doubtful; see the notes after them.", "values": {"conductivity_W_per_m_K": 48, "conductivity_by_axis_W_per_m_K": {"a": 72, "b": 43, "c": 29}, "isotopically_pure_conductivity_W_per_m_K": 48, "conductivity_in_100_nm_grains_W_per_m_K": 22, "conductivity_by_axis_within_one_100_nm_grain_W_per_m_K": {"a": 36, "b": 18, "c": 13}, "frequency_below_which_heat_is_carried_in_100_nm_grains_cm-1": {"50%": 138, "90%": 264}, "percent_of_heat_by_the_lowest_three_branches_in_100_nm_grains": 57, "lattice_thermal_diffusivity_mm2_per_s": 17, "isochoric_heat_capacity_MJ_per_m3_K": 2.87, "heat_carriers": {"median_free_path_nm": 110, "median_speed_km_per_s": 3.8, "median_lifetime_ps": 27, "percent_of_heat_capacity_that_carries_half_the_heat": 1.9}, "heat_carriers_along_the_best_direction": {"median_speed_km_per_s": 3.4, "median_lifetime_ps": 24, "percent_of_heat_capacity_that_carries_half_the_heat": 1.6}, "heat_carriers_along_the_worst_direction": {"median_speed_km_per_s": 2.5, "median_lifetime_ps": 25, "percent_of_heat_capacity_that_carries_half_the_heat": 0.66}, "frequency_below_which_heat_is_carried_cm-1": {"50%": 101, "90%": 220}, "percent_of_heat_by_frequency_cm-1": {"0 to 50": 15, "50 to 100": 35, "100 to 150": 24, "150 to 200": 13, "200 to 250": 7, "250 to 300": 3, "over 300": 4}, "percent_of_heat_by_branch": {"1": 31, "2": 22, "3": 21, "4": 3, "5": 8, "6": 5, "7 to 36": 10}, "modes_that_carry_the_most_heat": [{"branch": 3, "at": "q = (1/7, 0, 0)", "equivalent_wavevectors": 2, "frequency_cm-1": 62, "speed_km_per_s": 7.7, "lifetime_ps": 120, "percent_of_heat": 3.0}, {"branch": 2, "at": "q = (0, 0, 1/7)", "equivalent_wavevectors": 2, "frequency_cm-1": 34, "speed_km_per_s": 4.3, "lifetime_ps": 300, "percent_of_heat": 2.1}, {"branch": 3, "at": "q = (0, 1/7, 1/7)", "equivalent_wavevectors": 4, "frequency_cm-1": 66, "speed_km_per_s": 6.7, "lifetime_ps": 68, "percent_of_heat": 2.0}, {"branch": 2, "at": "q = (1/7, 1/7, 0)", "equivalent_wavevectors": 4, "frequency_cm-1": 55, "speed_km_per_s": 4.8, "lifetime_ps": 120, "percent_of_heat": 1.9}, {"branch": 2, "at": "q = (1/7, 0, 0)", "equivalent_wavevectors": 2, "frequency_cm-1": 36, "speed_km_per_s": 4.5, "lifetime_ps": 220, "percent_of_heat": 1.8}, {"branch": 1, "at": "q = (1/7, 1/7, 0)", "equivalent_wavevectors": 4, "frequency_cm-1": 40, "speed_km_per_s": 4.3, "lifetime_ps": 140, "percent_of_heat": 1.8}, {"branch": 3, "at": "q = (1/7, 1/7, 1/7)", "equivalent_wavevectors": 8, "frequency_cm-1": 90, "speed_km_per_s": 6.6, "lifetime_ps": 32, "percent_of_heat": 1.6}, {"branch": 3, "at": "q = (1/7, 0, 1/7)", "equivalent_wavevectors": 4, "frequency_cm-1": 83, "speed_km_per_s": 7.2, "lifetime_ps": 43, "percent_of_heat": 1.5}], "heat_capacity_weighted_anharmonic_linewidth_percent_of_frequency": 0.65, "cubic_forces_at_classical_thermal_displacements_percent_of_harmonic": 11, "four_phonon_percent_of_heat_carrying_phonons_scattering": 2, "tunnelling_percent_of_conductivity": 0}, "structure": {"cell": {"a": 6.036, "b": 6.28, "c": 6.328}, "sites": [["Pt", "4e", 0.2486, 0, 0], ["Al", "2c", 0.5, 0.5, 0], ["Cr", "2d", 0.5, 0, 0.5], ["O", "4i", 0, 0, 0.2017], ["O", "4j", 0.5, 0, 0.2013], ["O", "8n", 0.2505, 0.3131, 0]], "relaxed_in": "r²SCAN", "starting_structure": "a calculated one, made by putting other elements into a structure from the Materials Project or the Crystallography Open Database and relaxing it with the learned potential PET-OMat"}, "ground_state": {"method": "r²SCAN", "program": "dft", "energy_above_hull_meV_per_atom": 18, "magnetic_order": "ferromagnetic", "kind_of_order_is_decided_in_this_method": false}, "notes_on_the_results": {"notes": ["Its phonons live so long that scattering by electrons, which is left out, may well dominate. So the conductivity may be several times too high, and fall too fast with temperature.", "The conductivity would be 2% higher without four-phonon scattering, and unchanged in the relaxation-time approximation.", "Our own correction for the longest sound waves, which phono3py's mesh samples poorly, gives 11% of the conductivity.", "By the fitted force constants, the lowest optical mode at Γ is 149 cm⁻¹, with 100% of its kinetic energy on O (40% on O3 and 33% on O1); and the lowest mode of the waves that double the cell, at the zone-boundary point q = (0, 0, 1), is 93 cm⁻¹, moving the atoms mostly along b, with 74% of its kinetic energy on Pt and 15% on O. A mode can be low because its atoms are heavy, so these shares needn't show which atom is held most loosely.", "A separate calculation of its harmonic spectrum, by frozen waves, found no imaginary mode at its own wavevectors.", "The remaining notes are on the crystal's structure and ground state.", "The magnetic order is undecided, since the lowest states are too close to rank with confidence."]}, "run_times": {"this_property": ["Drawing of randomly displaced supercells: 2 s on 4 vCPUs (AMD EPYC).", "r²SCAN single point, 122 runs (spin-polarised): from 23 s (36 atoms, 45 k-points) to 2.2 min (60 atoms, 96 k-points) on 16 vCPUs (AMD EPYC), summing to 1.7 h.", "phono3py and FourPhonon, phonon Boltzmann transport with three-phonon scattering and randomly sampled four-phonon processes, after a fit of force constants to given forces (12 atoms, 686 three-phonon q-points): 4.0 min on 16 vCPUs (AMD EPYC).", "Together these used 28 vCPU-hours."]}}